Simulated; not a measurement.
{"formula": "Ca2RuIrGe2", "space_group": "Ibam", "property": "orbital make-up of the electronic states", "method": {"name": "r²SCAN, with Löwdin's projections of the states", "program": "our DFT code", "known_error": "In our tests on 61 crystals, our DFT code and VASP agreed within 0.05 eV on a centre and 1 point on a share nine times in ten, but another choice of orbitals often changes a share by 10 to 60% of itself, and typically moves a centre by 0.1 eV, or by 0.3 for an early metal's d and 0.7 for a metal's p."}, "notes": ["Our DFT code projects the states on free atoms' orbitals, made orthogonal by Löwdin's method, and our own script averages over energy, so counts and shares are approximate.", "A shell's centre is the mean energy of the middle 80% of its filled states, over all its element's atoms, and its marks are the means around their 10% and 90% points. Its count includes its share of the bonds, so a formally empty shell has one too.", "Energies are from the Fermi level, and states are counted down to −12 eV, or −17 for Ge 4s and Ge 4p. A shell may have gaps between its marks, so its centre is a mean and needn't be a level. Weight in a distant band can pull a mark far out, and the centre too.", "Densities of states are of both spins, and are converged to about 5%, except beside narrow peaks and in dips. Those at the Fermi level are averaged over about 0.1 eV, so beside a steep edge they take in its tail.", "The rest of the states lies in shells that aren't named, such as most elements' outer s, or in no orbital, as between the atoms. Most metals' empty p shells aren't projected on, so their neighbours' counts and shares take in part of that weight.", "The empty d shell of Ca is projected on for the shares, and not for the counts.", "The d shell of Ca is wide enough to take in part of the neighbours' states, so its weight at the Fermi level can be too high.", "These states are calculated without spin–orbit coupling, which would split Ir 5d."], "values": {"filled_shells": {"Ru 4d": {"electrons_per_atom": 7.7, "centre_eV": -2.36, "lower_mark_eV": -4.8, "upper_mark_eV": -0.9}, "Ir 5d": {"electrons_per_atom": 8.2, "centre_eV": -3.13, "lower_mark_eV": -5.3, "upper_mark_eV": -1.3}, "Ge 4s": {"electrons_per_atom": 1.5, "centre_eV": -9.25, "lower_mark_eV": -10.3, "upper_mark_eV": -4.6}, "Ge 4p": {"electrons_per_atom": 3.3, "centre_eV": -3.38, "lower_mark_eV": -5.3, "upper_mark_eV": -1.0}}, "states_at_the_fermi_level_per_eV_per_atom": 0.54, "mean_states_per_eV_per_atom_in_ranges_from_the_fermi_level": {"−1.5 to 0 eV": 0.58, "−0.3 to 0 eV": 0.37, "0 to 0.3 eV": 0.51, "0 to 1.5 eV": 0.6}, "shares_at_the_fermi_level_percent": {"Ca 3d": 34, "Ge 4p": 21, "Ru 4d": 19, "Ir 5d": 12, "Ge 4s": 1, "the rest": 14}, "states_at_the_fermi_level_per_eV_per_atom_of_its_element": {"Ca 3d": 0.56, "Ru 4d": 0.62, "Ir 5d": 0.38, "Ge 4s": 0.013, "Ge 4p": 0.34}}, "structure": {"cell": {"a": 6.032, "b": 13.479, "c": 6.029}, "sites": [["Ca", "8j", 0.2462, 0.3407, 0], ["Ru", "4a", 0, 0, 0.25], ["Ir", "4b", 0.5, 0, 0.25], ["Ge", "8j", 0.2431, 0.0967, 0]], "relaxed_in": "r²SCAN", "starting_structure": "a calculated one from the Alexandria database"}, "ground_state": {"method": "r²SCAN", "program": "our DFT code", "energy_above_hull_meV_per_atom": 9, "magnetic_order": "none"}, "notes_on_the_results": {"notes": ["Within 1.5 eV of the Fermi level the density of states, per eV and atom and averaged over about 0.1 eV, is highest (1.18) at −1.40 eV. It stays above half of that from −2.12 to −0.88 eV, which reaches beyond those 1.5 eV. Within 1.5 eV of the Fermi level it is lowest (0.17) at −0.60 eV."]}, "run_times": {"this_property": ["Our DFT code, r²SCAN single point with density of states, 2 runs (12 atoms, 7×7×7 k-mesh, 12×12×12 k-mesh for the density of states): 41 to 42 s each on 16 vCPUs (AMD EPYC).", "Of these, the runs added for the analysis of the shells (methods run: r²SCAN) used 11 vCPU-minutes.", "Of these, the runs added for the analysis of the Fermi level (methods run: r²SCAN) used 11 vCPU-minutes.", "A calculation may also rest on runs that weren't added for it."]}}